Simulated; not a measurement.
{"formula": "Ga0.733Ru0.267Sb", "space_group": "F-43m", "property": "random alloy", "of": {"alloy": "Ga1-xRuxSb", "x": 0.267}, "method": {"name": "r²SCAN+rVV10 on a special quasirandom cell of 60 atoms, at 0 K and without the entropy of mixing", "program": "The DFT code, and icet 4.0 for the arrangement", "known_error": "We have no test on such alloys, and in our tests on eight alloys of two metals, the mixing energy missed the measured or fitted one by 17 meV per atom on average, and by 48 in Cu–Au."}, "notes": ["Ga and Ru differ by an odd number of valence electrons. The cell has no spin and no defect to compensate that, where a real alloy may trap or compensate its carriers.", "The distances are means over each shared site's 4 nearest atoms.", "The formation energy is relative to hcp Ru, α-Ga and rhombohedral Sb."], "caution": "Some of these results are doubtful; see the notes after them.", "structure": {"cell": {"a": 6.037}, "sites": [[{"Ga": 0.733, "Ru": 0.267}, "4a", 0, 0, 0], ["Sb", "4c", 0.25, 0.25, 0.25]], "relaxed_in": "r²SCAN+rVV10", "starting_structure": "one between the relaxed GaSb and RuSb, both begun in the structure of GaSb, which is a calculated one from the Materials Project"}, "values": {"mixing_energy_meV_per_atom": 57.2, "interaction_parameter_eV_per_shared_site": 0.585, "formation_energy_eV_per_atom": 0.042, "density_g_per_cm3": 6.04, "volume_Å3_per_atom": 27.49, "volume_above_vegards_law_percent": 0.2, "mean_nearest_neighbour_distances_Å": {"Ga–Sb": 2.65, "Ru–Sb": 2.53}}, "ground_state": {"method": "r²SCAN+rVV10", "program": "dft", "energy_above_hull_meV_per_atom": 300}, "notes_on_the_results": {"notes": ["The cell has no gap in r²SCAN+rVV10, so HSE06 wasn't run.", "By a learned potential, RuSb would distort in this structure and gain 398 meV per atom. Its energy and volume leave that out, while the alloy's cell was free to distort, so the mixing energy may be too low, and the departure from Vegard's law may be the distortion's.", "Among measured and predicted phases the hull is of GaSb (F-43m), RuSb2 (Pnnm) and RuGa2 (Fddd), and lies 243 meV per atom below the end members in this structure, from which the mixing energy is taken.", "The mixing energy takes the end members on their usual meshes, and would be 58.0 meV per atom with them on the cell's own k-points. In our tests on small cells of metals, the k-points left errors of up to 4 meV per atom in the mixing energy.", "Neither end member was found to have moments, and the cell was calculated without spin. Another cell, which was started with parallel spins on Ru, gave a mixing energy of 57.2 meV per atom, at x = 0.267.", "The structure is the supercell's average, in GaSb's symmetry, and the atoms lie up to 0.40 Å from its sites. A learned potential took the relaxation's first steps, and DFT finished it."]}, "run_times": {"this_property": ["r²SCAN+rVV10 single point, 3 runs (2 atoms): from 3 s (6×6×6 k-mesh, spin-polarised) to 5 s (9×9×9 k-mesh) on 4 vCPUs, summing to 11 s.", "r²SCAN+rVV10 relaxation (2 atoms, 7×7×7 k-mesh, 4 steps): 5 s on 4 vCPUs (Intel Xeon 6975P-C).", "r²SCAN+rVV10 single point with band energies, 2 runs (2 atoms, 7×7×7 k-mesh): 3 s (bands at 9 k-points) and 4 s (bands at 83 k-points) on 4 vCPUs.", "r²SCAN+rVV10+SOC single point with band energies, 2 runs (2 atoms, 6×6×6 k-mesh): 4 s (with a search for the band edges over many further k-points) and 5 s (bands at 8 k-points) on 4 vCPUs.", "The learned potential PET-MAD, first guess at the structure, which DFT may not use (2 atoms): 12 s on 4 vCPUs (AMD EPYC).", "r²SCAN+rVV10 single point, 10 runs: from 3 s (2 atoms, 6×6×6 k-mesh, spin-polarised) to 20 s (2 atoms, 1,920 k-points) on 4 vCPUs (AMD EPYC), summing to 73 s.", "r²SCAN+rVV10 single point, 2 runs (60 atoms, 64 k-points): 1.8 to 1.9 min each on 16 vCPUs (AMD EPYC).", "r²SCAN+rVV10 relaxation, 5 runs (2 atoms): from 4 s (9×9×9 k-mesh, 2 steps) to 8 s (8×8×8 k-mesh, spin-polarised, 6 steps) on 4 vCPUs (AMD EPYC), summing to 33 s.", "r²SCAN+rVV10 relaxation, 3 runs (60 atoms, 3×3×3 k-mesh, 6 steps): from 5.8 min to 9.4 min (spin-polarised) on 16 vCPUs (Intel Xeon), summing to 24 min.", "r²SCAN+rVV10 single point with band energies (2 atoms, 1,024 k-points, bands at 145 k-points): 4 s on 4 vCPUs (AMD EPYC).", "The learned potential PET-OMat, relaxations of the shaken end members, with the choice of their supercell (60 atoms): 87 s on 4 vCPUs (Intel Xeon).", "icet and the learned potential PET-OMat, search for a special quasirandom structure, and its relaxation to start DFT from (60 atoms): 41 s on 4 vCPUs (Intel Xeon).", "r²SCAN+rVV10 relaxation, unconverged, 2 runs (60 atoms, 3×3×3 k-mesh, 6 steps): 5.0 min and 7.5 min (spin-polarised) on 16 vCPUs (AMD EPYC).", "Together these used 11 vCPU-hours.", "Of these, the runs added for a random alloy's supercell (methods run: r²SCAN+rVV10, a learned potential) used 11 vCPU-hours.", "A calculation may also rest on runs that weren't added for it.", "Its runs, timed or not, include those on its pure end members."]}}